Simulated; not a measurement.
{"material": "amorphous Si₅₅Al₄₅ oxynitride with 40% N", "family": "silicate glasses and oxynitrides", "design": {"base": "Si", "second": "Al", "second_percent": 45, "third": null, "third_percent": 0, "fourth": null, "fourth_percent": 0, "nitrogen": 40}, "nominal_atomic_percent": {"Al": 18.15, "N": 23.87, "O": 35.8, "Si": 22.18}, "method": "One cell of this glass, which learned potentials quenched from the melt and DFT then relaxed. One cell's values scatter about the glass's. Springs kept the hot anions from pairing. So fast a quench leaves more disorder than a real glass has, and the composition may really crystallise or unmix. VASP then calculated the cells in r²SCAN+rVV10 at one k-point, without spin. A cell counts as relaxed if no force is over 0.15 eV/Å. A learned potential proposes how the ions follow a strain or a field, and directions in which it slides are pinned. That can leave one cell's modulus a fifth too high. The moduli are Voigt's averages, an upper bound. Neighbours are counted within 1.32 times the cation's usual distance to its three nearest anions, and their means are over the cations. The mean bond length averages each kind of bond's median. The formation energy is from the elements' crystals and molecules, whose runs had their own cutoff and k-meshes, with no correction. The electrons' responses are plain r²SCAN's. The spectrum is of independent electrons on a finer mesh, with the empty bands raised by HSE06's shift. Tauc's line is fitted where α is 30,000 to 200,000 per cm, and no gap is given where it ends well below the cells' lowest transitions. The index is at 633 nm, from ε∞ in a finite field, with that spectrum's dispersion.", "check_against_measurements": {"summary": "Against measurements on dense films and bulk glasses of oxides and oxynitrides, this method's mean error, and its root-mean-square error in a change, were: density 1% low and 5% (45 cases); Young's modulus 18% low and 21% (29 cases); index 1% high and 3% (34 cases); dielectric constant κ 3% low and 37% (76 cases); Tauc gap 13% low and 23% (31 cases, and 1 with no value). Over amorphous materials of all sorts, they were 1% high and 2% for 50 bond lengths, and 1% high and 13% for 53 coordination numbers. No formation energy or thermal conductivity was compared.", "properties": {"density": {"bar": "met", "least_change_taken_as_resolved": "12%"}, "Young's modulus": {"bar": "missed, with an error in a change of 21% (23% among films), against a bar of 11% and 64% for predicting no change", "least_change_taken_as_resolved": "26%"}, "refractive index": {"bar": "missed, with an error in a change of 4.1% among films, against a bar of 3.5% and 19% for predicting no change", "least_change_taken_as_resolved": "7%"}, "dielectric constant κ": {"bar": "missed, with an error in a change of 37% (45% among films), against a bar of 15% and 90% for predicting no change", "least_change_taken_as_resolved": "57%"}, "Tauc gap": {"bar": "missed, with an error in a change of 23%, against a bar of 9% and 39% for predicting no change", "least_change_taken_as_resolved": "26%"}, "mean bond length": {"bar": "missed, with an error in a change of 2.7% among films, against a bar of 2% and 22% for predicting no change", "least_change_taken_as_resolved": "4%"}, "mean coordination number": {"bar": "missed, with an error in a change of 13% (15% among films), against a bar of 10% and 69% for predicting no change", "least_change_taken_as_resolved": "17%"}}}, "atoms_in_the_cell": {"Al": 18, "N": 24, "O": 35, "Si": 22}, "density_g_per_cm3": 3.122, "youngs_modulus_gpa": 193.272, "mean_coordination": 4.25, "mean_bond_length_angstrom": 1.773, "formation_energy_ev_per_atom": -2.237, "static_dielectric_constant": 8.974, "refractive_index": 1.83, "tauc_gap_ev": 5.159, "bulk_modulus_gpa": 137.11, "shear_modulus_gpa": 76.388, "electronic_dielectric_constant": 3.279, "hse06_gap_between_levels_at_gamma_ev": 4.651, "failures": [], "structure_from_the_learned_potential": {"cubic_cell_side_angstrom": 10.246, "positions_angstrom": {"Al": [[3.667, 9.568, 3.873], [1.919, 0.378, 6.418], [3.545, 5.671, 8.204], [4.683, 3.963, 3.349], [5.809, 7.938, 2.426], [0.904, 8.382, 3.147], [5.996, 8.479, 8.892], [9.398, 1.606, 7.536], [3.252, 6.455, 3.648], [0.564, 5.931, 8.495], [3.235, 1.394, 9.251], [2.013, 4.118, 0.875], [3.879, 9.02, 7.33], [3.432, 8.951, 0.34], [0.424, 5.556, 4.951], [6.3, 1.931, 9.345], [9.96, 2.728, 2.173], [7.837, 5.559, 4.63]], "N": [[3.616, 2.825, 4.482], [6.618, 6.809, 5.163], [1.435, 4.064, 4.744], [4.102, 5.356, 4.859], [4.934, 0.526, 3.196], [7.818, 5.209, 8.288], [1.656, 2.3, 2.31], [3.381, 4.884, 2.11], [9.788, 9.592, 3.474], [8.939, 9.716, 0.693], [1.577, 8.617, 10.018], [0.91, 9.018, 6.444], [2.237, 9.597, 2.677], [0.492, 7.042, 1.795], [9.217, 0.54, 6.031], [8.248, 5.467, 0.92], [1.864, 5.708, 9.751], [0.069, 4.19, 8.171], [6.566, 4.296, 5.111], [5.237, 5.562, 7.423], [9.628, 9.975, 8.529], [3.468, 0.636, 0.694], [2.783, 4.192, 7.227], [1.624, 7.098, 4.446]], "O": [[6.549, 9.418, 4.847], [0.838, 6.338, 6.759], [6.546, 1.636, 5.244], [4.743, 1.82, 8.719], [6.29, 3.132, 7.532], [6.957, 7.31, 9.625], [8.44, 2.871, 1.365], [8.179, 1.718, 8.993], [4.331, 7.904, 3.544], [5.594, 6.381, 1.728], [9.248, 5.623, 3.514], [9.102, 5.293, 5.865], [9.55, 2.167, 3.77], [6.463, 3.754, 9.912], [0.366, 4.368, 1.645], [2.165, 2.933, 9.559], [4.468, 5.383, 9.748], [0.986, 1.909, 7.388], [8.311, 8.304, 6.657], [7.517, 8.245, 2.527], [5.173, 9.089, 1.174], [7.572, 0.589, 2.929], [6.762, 10.02, 9.056], [3.084, 7.372, 7.061], [3.381, 9.694, 5.642], [4.27, 8.575, 9.066], [3.225, 7.255, 1.067], [0.892, 0.774, 0.456], [8.514, 2.99, 6.62], [5.694, 8.568, 7.095], [6.155, 1.371, 0.778], [2.842, 0.208, 7.942], [9.595, 6.932, 9.236], [1.359, 1.181, 4.82], [6.153, 3.872, 2.333]], "Si": [[6.23, 4.576, 8.396], [4.264, 5.887, 1.02], [5.043, 0.496, 1.488], [1.593, 7.096, 0.485], [1.708, 7.582, 6.151], [0.256, 9.642, 10.049], [1.977, 2.587, 3.999], [2.036, 0.726, 1.676], [6.902, 2.952, 6.03], [8.456, 9.552, 2.385], [6.398, 0.562, 4.042], [7.285, 3.968, 1.17], [6.832, 8.286, 5.93], [9.9, 0.757, 4.487], [9.56, 9.344, 6.869], [3.011, 4.126, 5.516], [5.564, 5.595, 5.758], [8.244, 0.124, 9.529], [8.944, 4.467, 7.284], [9.654, 5.733, 1.892], [8.165, 6.28, 9.623], [1.532, 3.348, 8.03]]}}, "structure_relaxed_by_dft": {"cubic_cell_side_angstrom": 10.208, "positions_angstrom": {"Al": [[3.694, 9.519, 3.865], [1.915, 0.393, 6.394], [3.44, 5.797, 8.13], [4.868, 3.927, 3.573], [5.796, 7.871, 2.399], [0.913, 8.304, 3.059], [5.952, 8.33, 8.792], [9.337, 1.627, 7.506], [3.233, 6.404, 3.569], [0.513, 6.006, 8.338], [3.233, 1.387, 9.179], [2.154, 3.783, 1.183], [3.859, 8.994, 7.27], [3.456, 8.912, 0.331], [0.372, 5.502, 4.925], [6.272, 2.046, 9.295], [10.007, 2.496, 1.954], [7.779, 5.456, 4.565]], "N": [[3.65, 2.821, 4.59], [6.627, 6.78, 5.088], [1.443, 4.051, 4.738], [4.054, 5.382, 4.85], [4.919, 0.564, 3.168], [7.702, 5.206, 8.326], [1.849, 2.288, 2.356], [3.438, 4.823, 2.106], [9.765, 9.514, 3.443], [8.852, 9.702, 0.7], [1.566, 8.738, 10.129], [0.889, 9.01, 6.37], [2.263, 9.537, 2.696], [0.56, 6.924, 1.712], [9.185, 0.582, 5.986], [8.279, 5.404, 0.941], [1.971, 5.978, 9.364], [0.022, 4.232, 8.166], [6.406, 4.264, 5.092], [5.172, 5.721, 7.392], [9.6, 9.985, 8.515], [3.459, 0.638, 0.667], [2.76, 4.218, 7.239], [1.606, 7.054, 4.346]], "O": [[6.506, 9.399, 4.814], [0.747, 6.355, 6.604], [6.445, 1.628, 5.323], [4.77, 1.659, 8.643], [6.107, 3.266, 7.602], [6.864, 7.217, 9.677], [8.458, 2.779, 1.25], [8.065, 1.692, 8.916], [4.338, 7.855, 3.512], [5.604, 6.31, 1.71], [9.257, 5.537, 3.49], [8.992, 5.2, 5.846], [9.626, 2.1, 3.61], [6.42, 3.754, 9.975], [0.44, 4.226, 1.564], [2.184, 2.941, 9.595], [4.568, 5.3, 9.643], [0.967, 1.954, 7.414], [8.281, 8.302, 6.622], [7.478, 8.223, 2.528], [5.146, 9.045, 1.176], [7.561, 0.625, 2.977], [6.75, 9.833, 8.942], [3.033, 7.383, 6.93], [3.387, 9.69, 5.612], [4.226, 8.482, 8.997], [3.25, 7.179, 0.994], [0.743, 0.898, 0.697], [8.343, 2.98, 6.671], [5.651, 8.499, 7.01], [6.177, 1.318, 0.72], [2.795, 0.19, 7.921], [9.535, 6.95, 9.198], [1.372, 1.178, 4.821], [6.27, 3.83, 2.442]], "Si": [[6.023, 4.74, 8.511], [4.287, 5.804, 0.986], [5.047, 0.495, 1.464], [1.611, 7.102, 0.362], [1.671, 7.582, 6.018], [0.209, 9.701, 10.082], [2.029, 2.579, 4.053], [2.096, 0.695, 1.726], [6.724, 2.97, 6.117], [8.404, 9.531, 2.397], [6.358, 0.604, 4.061], [7.323, 3.913, 1.197], [6.817, 8.253, 5.87], [9.886, 0.734, 4.438], [9.522, 9.351, 6.835], [2.997, 4.143, 5.547], [5.499, 5.669, 5.746], [8.147, 0.099, 9.477], [8.812, 4.454, 7.318], [9.712, 5.605, 1.862], [8.135, 6.252, 9.635], [1.505, 3.407, 8.065]]}}, "run_times": ["melt and quench on the learned potential PET-MAD-S 1.6 (with VASP's single points, to correct its pressure), 6 runs (99 to 104 atoms): 6,398 to 10,932 s each on 4 vCPUs (AMD EPYC).", "r²SCAN+rVV10 relaxation in VASP, 6 runs (99 to 104 atoms): 194 to 538 s each on 16 vCPUs (AMD EPYC, Intel Xeon).", "r²SCAN response to a field in VASP, 4 runs (99 to 104 atoms): 424 to 790 s each on 16 vCPUs (Intel Xeon).", "r²SCAN+rVV10 force constants in VASP, 4 runs (99 to 104 atoms): 339 to 2,121 s each on 16 vCPUs (AMD EPYC, Intel Xeon).", "r²SCAN+rVV10 elastic constants in VASP, 6 runs (99 to 104 atoms): 579 to 1,187 s each on 16 vCPUs (AMD EPYC, Intel Xeon).", "HSE06 levels in VASP, 4 runs (99 to 104 atoms): 89 to 169 s each on 16 vCPUs (AMD EPYC, Intel Xeon).", "r²SCAN optical spectrum in VASP, 4 runs (99 to 104 atoms): 203 to 734 s each on 16 vCPUs (AMD EPYC, Intel Xeon)."]}